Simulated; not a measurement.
{"formula": "FeAs2O", "space_group": "Pmc2_1", "property": "refractive index and optical absorption", "method": {"name": "r²SCAN+rVV10 by independent particles, moved to HSE06's gap, without excitons, local fields, phonons or spin–orbit coupling", "program": "dft", "known_error": "We have no test on magnets, and in our tests on 54 other crystals with direct gaps over 1.2 eV, it missed the refractive index measured below the gap by 3% on average."}, "notes": ["HSE06 can hold up moments and open a false gap in a compound that is really a metal, as many with one d electron or a mixed valence are.", "The onsets share the error of HSE06's gap. In our tests on 44 magnetic insulators of 3d metals, HSE06 missed the measured gap, mostly an edge of absorption, by 0.7 eV on average, and was usually too wide.", "The remaining notes are on the crystal's structure and ground state.", "Without a U, the gap in r²SCAN+rVV10 of a compound with moments on an open d shell can be several times too narrow.", "r²SCAN+rVV10 can choose the wrong magnetic order, or give one to a crystal that really has none."], "caution": "Some of these results are doubtful; see the notes after them.", "structure": {"cell": {"a": 3.502, "b": 7.397, "c": 5.887}, "sites": [["Fe", "2a", 0, 0.1706, 0], ["As", "2a", 0, 0.1649, 0.4225], ["As", "2b", 0.5, 0.3431, 0.6026], ["O", "2b", 0.5, 0.2324, 0.8877]], "relaxed_in": "r²SCAN+rVV10", "starting_structure": "a calculated one from the Open Quantum Materials Database"}, "values": {"refractive_index_at_long_wavelengths": 2.93, "electronic_permittivity": 8.56, "refractive_index_at_589_nm": 3.49, "refractive_index_at_589_nm_by_polarisation": {"along a": 3.89, "along b": 3.21, "along c": 3.39}, "birefringence_at_long_wavelengths": 0.316, "birefringence_at_589_nm": 0.676, "abbe_number": null, "onset_of_direct_absorption_at_1_per_μm_eV": 1.8, "onset_above_band_gap_eV": 0.24, "onset_of_direct_absorption_at_10_per_μm_eV": 2.01, "direct_absorption_at_589_nm_per_μm": 17, "efficiency_of_an_ideal_solar_cell_0.5_μm_thick_by_direct_absorption_percent": 24.1}, "ground_state": {"method": "r²SCAN+rVV10", "program": "dft", "energy_above_hull_meV_per_atom": 327, "magnetic_order": "antiferromagnetic"}, "notes_on_the_results": {"notes": ["Every transition is moved up by 1.18 eV, which makes the least direct gap 1.63 eV, as in HSE06. The band gap in HSE06 is 1.56 eV, and without phonons nothing is absorbed between the two.", "The transition across r²SCAN+rVV10's least direct gap is weak: its Kane energy 2|p|²/m is 0.05 eV, as a mean over polarisations (0.00 along a, 0.00 along b and 0.15 along c). The first transition at that point whose mean Kane energy is 1 eV or more lies 1.53 eV higher.", "Some polarisation reaches 1 per μm at 1.66 eV, and at 1.97 eV all of them do, a spread of 0.31 eV. By axis, it is first reached at 1.87 eV along a, 1.97 eV along b and 1.66 eV along c.", "Up to 9 eV, the mean ε₂, smoothed, has peaks of 4.3 at 2.2 eV and 11 at 4.9 eV.", "Light of 589 nm lies above the direct gap, so the index there is the real part of a complex one, which we haven't tested and which can change fast with the wavelength. The mean index doesn't rise from 656 nm to 486, where it is 3.49 and 3.11, so it has no Abbe number.", "Sunlight (AM1.5G) offers 26.9 mA/cm² above the band gap of 1.56 eV, of which a film 500 nm thick on a mirror, with no reflection at its front, absorbs 20.9 by direct transitions. With only the radiative loss of a perfect absorber with that gap, a film's efficiency would be 24.1%. That is as uncertain as the absorption near the edge.", "The shift exceeds the gap that it corrects, so the strength of the absorption near the edge is uncertain. Where that absorption is strong, the index is uncertain too, even at long wavelengths. In a magnet one shift for all transitions is crude, and those within an ion's own shell, which colour many such crystals, are missing. Local fields would lower the index and the absorption most for light polarised perpendicular to its layers. In our tests on four layered semiconductors, that index less the one within the layers was 0.2 to 0.6 too high, so a large birefringence may be half the real one, and a small one many times too small or of the wrong sign."]}, "run_times": {"this_property": ["HSE06 single point with band energies (16 atoms, 32 k-points, bands at 2 k-points, spin-polarised): 88 s on 16 vCPUs (AMD EPYC).", "r²SCAN+rVV10 single point with independent-particle optics, 2 runs (16 atoms, 120 k-points, spin-polarised): 52 s (1 k-point for the optics, 40 empty bands) and 16 min (80 empty bands) on 16 vCPUs (AMD EPYC).", "Together these used 4.8 vCPU-hours."]}}